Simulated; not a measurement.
{"formula": "KNa4CuO2Se", "space_group": "P4/mmm", "property": "Bader charges", "method": {"name": "r²SCAN, with Bader's analysis of the density", "program": "our DFT code", "known_error": "In our tests on over 100 crystals, our DFT code's and VASP's mean charges of an element differed by 0.01 e in the median, and by about 0.3 e at most, in perchlorates, where our DFT code's match a calculation with all the electrons."}, "notes": ["A Bader charge is not an oxidation state: in a salt it's usually smaller, and in an alloy it also counts how the atoms share the space.", "Our own script averages the atoms' charges, and gives any maximum of the density on a bond between two like atoms of a non-metal or metalloid to those atoms.", "The remaining notes are on the crystal's structure and ground state.", "r²SCAN binds monovalent Cu in oxides too weakly against divalent Cu and the metal, by about 0.1 eV for each Cu atom in our test against measurement. So it makes Cu₂O unstable against CuO and Cu, though the real one is stable.", "r²SCAN puts Cu's and Ag's filled d levels too high, so such a compound's gap is typically 0.6 to 1.1 eV too narrow, and can close."], "values": {"mean_charges_e": {"K": 0.75, "Na": 0.84, "Cu": 0.28, "O": -1.4, "Se": -1.6}, "mean_basin_volumes_Å3": {"K": 18.3, "Na": 10.6, "Cu": 33.3, "O": 19.8, "Se": 48.2}}, "structure": {"cell": {"a": 4.623, "c": 8.712}, "sites": [["K", "1a", 0, 0, 0], ["Na", "4i", 0, 0.5, 0.2541], ["Cu", "1b", 0, 0, 0.5], ["O", "2g", 0, 0, 0.2956], ["Se", "1c", 0.5, 0.5, 0]], "relaxed_in": "r²SCAN", "starting_structure": "a calculated one from the Open Quantum Materials Database"}, "ground_state": {"method": "r²SCAN", "program": "our DFT code", "energy_above_hull_meV_per_atom": 20, "magnetic_order": "none"}, "notes_on_the_results": {"notes": ["The basins leave out 2% of the cell, where the density is under 0.001 electrons per bohr³."]}, "run_times": {"this_property": ["Our DFT code, r²SCAN single point with Bader charges (9 atoms, 192 k-points): 7 s on 4 vCPUs (Intel Xeon)."]}}